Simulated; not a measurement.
{"formula": "Sc11Pd4Zn9", "space_group": "Cmmm", "property": "electric field gradients and quadrupole couplings", "method": {"name": "r²SCAN", "program": "our DFT code", "known_error": "In our tests on 74 crystals, 83 quadrupole couplings of various elements lay typically 10% from the measured ones, and within 25% four times in five, though small ones can be far off."}, "notes": ["The gradients are for atoms at rest. Vzz is the tensor's principal value of largest size. A coupling is the size of eQVzz/h, for the isotope's tabulated quadrupole moment Q (Stone, IAEA, INDC(NDS)-0833, 2021). A site's number counts its element's sites in the structure's order.", "The gradient at Pd is what is left of large parts that cancel. In our repeats of gradients over 0.3 × 10²¹ V/m² that passed our other checks, our DFT code's and VASP's sizes differed by over a quarter at 3 of 36 sites of Pd and 12 of 55 of Pt."], "caution": "Some of these results are doubtful; see the notes after them.", "structure": {"cell": {"a": 13.246, "b": 19.697, "c": 3.358}, "sites": [["Sc", "2a", 0, 0, 0], ["Sc", "4g", 0.2649, 0, 0], ["Sc", "4i", 0, 0.1688, 0], ["Sc", "4i", 0, 0.3572, 0], ["Sc", "8p", 0.2415, 0.1712, 0], ["Pd", "8q", 0.1487, 0.4071, 0.5], ["Zn", "2c", 0.5, 0, 0.5], ["Zn", "8q", 0.1092, 0.261, 0.5], ["Zn", "8q", 0.1288, 0.0794, 0.5]], "relaxed_in": "r²SCAN", "starting_structure": "a calculated one from the Alexandria database"}, "values": {"sites": {"Sc1": {"Vzz_1e21_V_per_m2": 1.04, "asymmetry": 0.27, "Vzz_axis": "along b", "isotope": "45Sc", "quadrupole_coupling_size_MHz": 5.51, "highest_NQR_line_MHz": 1.17}, "Sc2": {"Vzz_1e21_V_per_m2": 1.64, "asymmetry": 0.51, "Vzz_axis": "along a", "isotope": "45Sc", "quadrupole_coupling_size_MHz": 8.74, "highest_NQR_line_MHz": 1.82}, "Sc3": {"Vzz_1e21_V_per_m2": 0.61, "asymmetry": 0.42, "Vzz_axis": "along a (towards a neighbouring Sc)", "isotope": "45Sc", "quadrupole_coupling_size_MHz": 3.26, "highest_NQR_line_MHz": 0.687}, "Sc4": {"Vzz_1e21_V_per_m2": 2.14, "asymmetry": 0.25, "Vzz_axis": "along b", "isotope": "45Sc", "quadrupole_coupling_size_MHz": 11.4, "highest_NQR_line_MHz": 2.42}, "Sc5": {"Vzz_1e21_V_per_m2": 1.2, "asymmetry": 0.74, "Vzz_axis": "at 86° to its shortest bond (to Pd)", "isotope": "45Sc", "quadrupole_coupling_size_MHz": 6.37, "highest_NQR_line_MHz": 1.29}, "Pd": {"Vzz_1e21_V_per_m2": 8.23, "asymmetry": 0.37, "isotope": "105Pd", "quadrupole_coupling_size_MHz": 131, "highest_NQR_line_MHz": 38.4}, "Zn1": {"Vzz_1e21_V_per_m2": 7.81, "asymmetry": 0.04, "isotope": "67Zn", "quadrupole_coupling_size_MHz": 23.0, "highest_NQR_line_MHz": 6.91}, "Zn2": {"Vzz_1e21_V_per_m2": 1.15, "asymmetry": 0.53, "isotope": "67Zn", "quadrupole_coupling_size_MHz": 3.38, "highest_NQR_line_MHz": 0.967}, "Zn3": {"Vzz_1e21_V_per_m2": -0.65, "asymmetry": 0.36, "isotope": "67Zn", "quadrupole_coupling_size_MHz": 1.93, "highest_NQR_line_MHz": 0.565}}}, "ground_state": {"method": "r²SCAN", "program": "our DFT code", "energy_above_hull_meV_per_atom": 19, "magnetic_order": "none"}, "notes_on_the_results": {"notes": ["At Pd, Zn1, Zn2 and Zn3, a coarser mesh of k-points may change the gradient by up to a quarter, or by 0.04 × 10²¹ V/m² where it is small."]}, "run_times": {"this_property": ["Our DFT code, r²SCAN single point with electric field gradients, 2 runs (24 atoms): 16 s (216 k-points) and 29 s (480 k-points) on 16 vCPUs (AMD EPYC)."]}}